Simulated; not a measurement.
{"formula": "Nb2Rh3Pt", "space_group": "Cmmm", "property": "relaxed structure and formation energy", "method": {"name": "r²SCAN", "program": "dft", "known_error": "On alloys and other crystals with few anions or none in our tests, it missed measured formation enthalpies by 0.05 eV per atom and volumes by 1.5% on average. Its competing phases and elements may have used any of our builds. Put on one zero, their energies agreed within 0.13 meV per atom in nine of ten, but about one magnetic run in fifty ended in another state."}, "notes": ["A learned potential took the relaxation's first steps, and DFT finished it. No distortion of lower symmetry was looked for, except any that an order of spins or orbitals brings, so the crystal may be unstable against one.", "The values with spin–orbit coupling rest on a further run, with no atom moved. All the others leave it out.", "The hull is built from a list of measured and predicted phases of these elements, in the same method. Most of those were relaxed by a learned potential and then loosely by DFT, which in a few left the potential's cell as it was.", "In our tests the cohesive energies of 22 transition metals missed by 0.4 eV per atom on average, and a compound carries its elements' errors in proportion.", "The states at the Fermi level are averaged over about 0.1 eV.", "A label such as Rh1 counts that element's sites, in the structure's order.", "The formation energy is relative to bcc Nb, fcc Rh and fcc Pt.", "Our list of phases has no other structure of this formula, so none was compared."], "structure": {"cell": {"a": 3.946, "b": 12.05, "c": 3.823}, "sites": [["Nb", "4i", 0, 0.3413, 0], ["Rh", "2c", 0.5, 0, 0.5], ["Rh", "4j", 0, 0.1673, 0.5], ["Pt", "2a", 0, 0, 0]], "relaxed_in": "r²SCAN", "before_relaxation": {"source": "a calculated one from the Alexandria database", "space_group": "Cmmm", "cell": {"a": 3.982, "b": 12.127, "c": 3.862}, "sites": [["Nb", "4i", 0, 0.3407, 0], ["Rh", "2c", 0.5, 0, 0.5], ["Rh", "4j", 0, 0.1671, 0.5], ["Pt", "2a", 0, 0, 0]]}}, "values": {"formation_energy_eV_per_atom": -0.574, "energy_above_hull_meV_per_atom": 50, "cohesive_energy_eV_per_atom": 6.38, "band_gap_eV": 0.0, "states_at_fermi_level_per_eV_per_atom": 0.77, "unenhanced_sommerfeld_coefficient_mJ_per_K2_per_mol_of_atoms": 1.8, "density_g_per_cm3": 12.6, "volume_Å3_per_atom": 15.15, "magnetic_order": "none", "formation_energy_with_spin_orbit_eV_per_atom": -0.572, "band_gap_with_spin_orbit_eV": 0.0, "states_at_fermi_level_with_spin_orbit_per_eV_per_atom": 0.76, "dimensions_of_bonding": 3, "is_polar": false, "nearest_neighbours_Å": {"Nb–Rh": 2.7, "Rh–Pt": 2.75}, "neighbours": {"Nb": "8 Rh (2 at 2.70, 4 at 2.75 and 2 at 2.84 Å), 2 Pt at 2.75 Å and 2 Nb at 2.96 Å [cuboctahedron]", "Rh1": "4 Nb at 2.70 Å, 4 Pt at 2.75 Å and 4 Rh at 2.82 Å [cuboctahedron]", "Rh2": "6 Nb (4 at 2.75 and 2 at 2.84 Å), 2 Pt at 2.78 Å and 4 Rh (2 at 2.80 and 2 at 2.82 Å) [cuboctahedron]", "Pt": "8 Rh (4 at 2.75 and 4 at 2.78 Å) and 4 Nb at 2.75 Å [cuboctahedron]"}, "shortest_distances_of_other_pairs_Å": {"Pt–Pt": 3.82}, "lowest_mixture_of_other_formulas": [{"formula": "NbRh3", "space_group": "P6_3/mmc", "share_of_atoms": 0.667, "formation_energy_eV_per_atom": -0.582, "structure_is_from": "the Materials Project"}, {"formula": "NbPt", "space_group": "P4/mmm", "share_of_atoms": 0.333, "formation_energy_eV_per_atom": -0.71, "structure_is_by_analogy": true}], "energy_above_that_mixture_meV_per_atom": 50}, "notes_on_the_results": {"notes": ["No lower state came from starting with parallel or opposed spins."]}, "run_times": {"relaxation_and_ground_state": ["The learned potential PET-MAD, first guess at the structure, which DFT may not use (6 atoms): 13 s on 4 vCPUs (AMD EPYC).", "r²SCAN single point, 12 runs: from 7 s (6 atoms, 324 k-points, light settings) to 42 s (12 atoms, 200 k-points, spin-polarised, light settings) on 4 vCPUs (AMD EPYC), summing to 3.0 min.", "r²SCAN single point (12 atoms, 270 k-points, spin-polarised, light settings): 14 s on 16 vCPUs (AMD EPYC).", "r²SCAN relaxation (6 atoms, 400 k-points, 5 steps): 15 s on 4 vCPUs (AMD EPYC).", "r²SCAN relaxation (6 atoms, 972 k-points, 3 steps): 9 s on 16 vCPUs (AMD EPYC).", "r²SCAN single point with band energies (6 atoms, 480 k-points, bands at 375 k-points): 9 s on 16 vCPUs (AMD EPYC).", "r²SCAN single point with density of states (6 atoms, 192 k-points, 1,536-point k-mesh for the density of states): 15 s on 4 vCPUs (AMD EPYC).", "r²SCAN+SOC single point with density of states (6 atoms, 192 k-points, 1,536-point k-mesh for the density of states): 15 s on 16 vCPUs (AMD EPYC).", "Together these used 28 vCPU-minutes."]}}